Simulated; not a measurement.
{"formula": "CsNaTe", "space_group": "P4/nmm", "property": "large polarons", "method": {"name": "r²SCAN+rVV10, by Fröhlich's model and Feynman's solution of it, from the band masses, the Born charges and the vibrations at Γ, with the response to a field in r²SCAN", "program": "dft", "known_error": "In our tests on six simple semiconductors and halides, the electrons' coupling lay within 20% of the value that follows from measurements in five (listed by Devreese, arXiv:cond-mat/0004497) and was half of it in CuCl (whose measured phonon we took from memory), and holes, edges of d or f bands and compounds of Pb, Bi or Po weren't tested."}, "notes": ["Spin–orbit coupling is left out. Where an edge is made of the levels of Te, other than s levels, it can change that carrier's mass severalfold, and the other values change with the mass.", "Masses are in electron masses, at the polar phonons' energy from each band edge, and α is the Fröhlich coupling. The model leaves out short-range forces, which can trap a carrier whatever its α.", "The remaining notes are on the crystal's structure and ground state.", "The gap in r²SCAN+rVV10 is typically 20 to 30% too narrow, by our tests.", "With spin–orbit coupling a gap in r²SCAN+rVV10 is usually too narrow, so it needn't be nearer the real one than the gap without."], "caution": "Some of these results are doubtful; see the notes after them.", "values": {"electron_frohlich_coupling": 1.8, "electron_polaron_binding_meV": 27, "electron_polaron_mass_m_e": 0.34, "hole_frohlich_coupling": 4.03, "hole_polaron_binding_meV": 63, "hole_polaron_mass_m_e": 3.8, "mean_longitudinal_polar_phonon_meV": 15}, "structure": {"origin_choice": 2, "cell": {"a": 5.278, "c": 8.508}, "sites": [["Cs", "2c", 0.25, 0.25, 0.3449], ["Na", "2a", 0.75, 0.25, 0], ["Te", "2c", 0.25, 0.25, 0.7998]], "relaxed_in": "r²SCAN+rVV10", "starting_structure": "a calculated one from the Materials Project"}, "ground_state": {"method": "r²SCAN+rVV10", "program": "dft", "energy_above_hull_meV_per_atom": 0, "magnetic_order": "none"}, "notes_on_the_results": {"notes": ["ε∞ is 3.97 and ε₀ is 7.47, and 1/ε∞ − 1/ε₀, as a mean over directions, is 0.118. The longitudinal polar modes that screen most lie between 9 and 23 meV.", "Electrons, at Γ: the conductivity mass is 0.24, and α uses ⟨√m⟩² = 0.24. Summed over the polar modes, α is 1.80, and with a mean phonon of 15 meV the length √(ħ/2mω) is 32.4 Å. The polaron is bound by 27.4 meV, and its mass is 0.34.", "Holes, at Z: the conductivity mass is 1.3, and α uses ⟨√m⟩² = 1.2, over 2 bands. Summed over the polar modes, α is 4.03, and with a mean phonon of 15 meV the length √(ħ/2mω) is 14.6 Å. The polaron is bound by 63.1 meV, and its mass is 3.8. The bands' mixing, which is left out, would make the polaron heavier. By direction and band, the masses run from about 0.43 to 2.9 or more, so one mass stands for them only roughly.", "The remaining notes are on the crystal's structure and ground state.", "Learned potentials relaxed some other structures of this formula and put them higher, and DFT didn't calculate them, so one may still be lower."]}, "run_times": {"this_property": ["r²SCAN+rVV10 finite-difference Γ-point phonons with their ground state (6 atoms, 64 k-points): 47 s on 16 vCPUs (Intel Xeon).", "r²SCAN DFPT permittivity and Born charges with their ground state (6 atoms, 64 k-points, further k-points of its own for the field's response): 21 s on 4 vCPUs (AMD EPYC).", "r²SCAN+rVV10 single point with band energies, 2 runs (6 atoms, 36 k-points, bands at 49 k-points): 16 to 19 s each on 4 vCPUs (Intel Xeon).", "Together these used 16 vCPU-minutes."]}}